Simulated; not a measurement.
{"material": "amorphous SiO₂/largely crystalline HfO₂ with an oxide layer of 75% Sm and 25% Rb", "family": "dipole layers between amorphous silica and largely crystalline hafnia", "design": {"dopant": "Rb", "codopant": "Sm", "share": 75}, "added_cations_1e14_per_cm2": {"Rb": 1.81, "Sm": 5.44}, "method": "Learned potentials made this structure. NEP89 quenched the two films, and PET-MAD relaxed them, and then, with every mass set to 25 u, melted the middle of the stack at 5000 K, held it at 3200 K for 4.5 ps, cooled it to 1400 K in 9 ps and then to 100 K, and relaxed it. r²SCAN in our DFT code at 500 eV (PAW, Γ point, dipole correction) then relaxed it for up to 12 steps, towards 0.12 eV/Å. Atoms tagged 0 stayed where the potentials put them, and those tagged 2 moved as one body. The undoped stacks' and crystalline oxides' values were calculated beforehand in our DFT code, with the same PAW files. A threshold shift is the vacuum step of a blank, which is the same stack with a layer of HfO₂, less this stack's. The learned potential is poor for open 4f shells, so it melted Y in place of Sm, and only the DFT relaxation tells the two apart. There Sm is trivalent, with its 4f electrons held in the core, so their levels are left out of the gap.", "check_against_measurements": "This method missed its check: for six elements, differences between mean shifts were 0.32 V off, where 0.25 was allowed and predicting no change gives 0.44. That supports a large change's direction, and not its size. The other quantities are unchecked. No measured shift was compared for Rb. No measured shift was compared for Sm.", "limits": "There is no silicon channel, gate metal or fixed charge, and the layer was put at the interface by hand. The potentials have no explicit long-range electrostatics. PET-MAD's energies favour large dipoles more than r²SCAN's do, so it probably exaggerates differences between layers. The slab's free faces can set its gap. The melt's height is fixed by an assumed volume for each oxide, which the added thickness mostly repeats.", "note": "This is one small glass. Its step scatters from glass to glass by 0.6 to 1.2 V, depending on the layer, so only the mean of many is a prediction. A state's shares are as our DFT code divides it among the atoms, and another division would give other shares.", "caution": "Some of these results are doubtful; see the notes after them.", "zero_of_the_shifts": "The blank only adds HfO₂ to HfO₂, which should shift nothing, yet its vacuum step lies 0.26 ± 0.05 V from that of the stack with no layer, for an unknown cause. So the zero of these shifts is unsure by about that much, and those from the blank were mostly more negative than the measured ones.", "threshold_shift_of_all_cells_V": {"mean": -0.799, "standard_error": 0.088, "cells": 126, "mean_from_the_stack_with_no_layer": -0.53}, "r2SCAN": {"vacuum_step_hafnia_less_silica_eV": -0.297, "slab_gap_eV": 3.808, "highest_filled_state_shares": {"O": 0.95, "Si": 0.0, "Hf": 0.05, "Sm": 0.0, "Rb": 0.0}, "lowest_empty_state_shares": {"O": 0.5, "Si": 0.01, "Hf": 0.23, "Sm": 0.22, "Rb": 0.04}, "threshold_shift_V": -1.055, "largest_force_left_eV_per_angstrom": 0.409, "dopants": {"Rb": {"effective_coordination_number": 6.7, "oxygen_bond_angstrom": 3.097, "share_of_its_oxygens_on_Si": 0.14, "share_of_its_oxygens_on_Hf": 0.86}, "Sm": {"effective_coordination_number": 5.66, "oxygen_bond_angstrom": 2.349, "share_of_its_oxygens_on_Si": 0.38, "share_of_its_oxygens_on_Hf": 0.72}}, "Si_O_Si_bridges": 44, "oxygens_on_one_Si": 8, "O_O_bonds": 0}, "structure_from_the_learned_potentials": {"cell_angstrom": [10.5, 10.5, 29.0], "elements": "O O O O Si O O Si O Si O Si O O O O O Si Si O O Si Si Si O Si O O O Si O O O Si Si O O O Si O Si O O Si O Si O O Si O O O O O Si O O O O O O Si O Si Si O O O Si O O Si O O Hf O O O O O Hf O Hf Hf O O O Hf Hf O Hf Hf O O Hf Hf O O O O O O O O O Hf O O Hf Hf O O O O O O O Hf O O O Hf Hf Hf O Hf Hf O O O Hf O O O Hf O O O Hf O Hf O Hf O Sm Sm O O O O Rb O O O O Sm O O Rb Sm Sm Sm", "tags": "111010101100111010101010011111110101000001110000000000011001110011110001112212122212112122222111111122121221212212112121112111222212211221112122111111111111111111", "positions_angstrom": [[2.616, 5.778, 11.58], [7.537, 7.963, 9.848], [10.187, 2.59, 12.047], [5.884, 2.443, 5.511], [0.887, 2.942, 13.184], [0.564, 1.267, 5.426], [7.141, 1.299, 12.244], [8.22, 1.629, 8.311], [9.023, 6.062, 9.194], [3.923, 5.467, 10.535], [4.979, 0.571, 7.276], [3.121, 4.092, 7.694], [6.125, 9.439, 11.614], [0.597, 9.364, 9.898], [1.403, 6.935, 9.643], [8.508, 2.124, 5.271], [8.553, 8.4, 12.2], [9.2, 8.319, 5.888], [1.564, 8.417, 8.986], [8.0, 7.351, 5.282], [5.702, 0.864, 9.894], [5.835, 0.018, 8.529], [7.161, 8.136, 11.463], [1.862, 1.843, 8.788], [3.276, 1.653, 5.642], [4.358, 7.969, 8.97], [8.58, 1.997, 9.854], [3.377, 4.802, 9.161], [10.289, 4.054, 9.91], [1.285, 6.671, 11.232], [8.176, 4.669, 11.414], [10.369, 6.022, 11.574], [7.012, 6.582, 7.559], [9.354, 5.246, 10.529], [3.934, 6.487, 6.18], [3.079, 8.894, 9.325], [9.583, 1.3, 7.508], [5.411, 6.386, 5.486], [4.66, 1.943, 6.46], [0.157, 7.94, 5.239], [6.974, 6.236, 5.958], [10.382, 10.183, 12.498], [3.072, 1.835, 9.903], [9.99, 2.571, 10.403], [1.915, 0.639, 7.696], [9.534, 1.0, 5.904], [1.792, 3.168, 7.826], [2.84, 7.321, 5.321], [8.152, 7.243, 8.519], [7.395, 0.229, 8.123], [2.162, 9.77, 5.435], [4.149, 7.168, 7.622], [7.429, 4.682, 5.639], [3.195, 5.057, 6.406], [1.643, 8.293, 5.818], [4.521, 1.071, 12.106], [4.577, 6.904, 10.161], [9.048, 9.944, 5.637], [7.467, 2.858, 7.553], [1.311, 8.074, 12.092], [2.334, 2.475, 12.442], [5.969, 0.57, 11.48], [4.41, 3.12, 7.55], [1.981, 0.748, 6.051], [3.071, 1.339, 11.461], [0.619, 1.621, 9.785], [5.557, 8.971, 8.703], [2.315, 10.433, 11.637], [7.337, 3.072, 5.945], [9.196, 7.953, 7.491], [1.437, 8.235, 7.415], [0.945, 9.597, 11.484], [4.893, 5.775, 19.138], [0.312, 2.831, 20.122], [2.098, 0.476, 23.333], [0.346, 6.875, 23.758], [1.416, 9.706, 18.42], [2.102, 9.723, 21.749], [7.032, 5.073, 15.253], [5.599, 9.73, 21.746], [9.097, 0.477, 23.331], [5.599, 7.203, 21.946], [9.074, 3.666, 19.193], [5.598, 0.48, 23.33], [7.345, 3.304, 20.138], [0.343, 2.095, 14.416], [5.598, 1.953, 21.94], [9.7, 8.437, 13.857], [7.349, 8.317, 22.229], [7.349, 4.435, 23.702], [5.598, 5.73, 23.334], [0.35, 3.062, 22.231], [3.85, 4.434, 23.706], [9.349, 7.761, 17.631], [6.86, 0.625, 18.061], [4.42, 5.717, 17.063], [6.291, 1.155, 16.258], [8.515, 5.478, 18.665], [0.946, 6.154, 19.412], [5.642, 1.814, 18.945], [0.348, 4.432, 23.703], [9.099, 7.198, 21.937], [5.337, 3.435, 14.167], [7.352, 6.877, 23.756], [1.314, 4.383, 13.754], [7.349, 3.067, 22.229], [2.098, 7.196, 21.943], [0.692, 8.012, 15.216], [3.847, 8.315, 22.233], [9.288, 7.136, 19.47], [7.349, 9.685, 23.704], [0.347, 9.682, 23.7], [6.155, 6.934, 17.241], [2.098, 1.946, 21.942], [3.582, 3.321, 20.019], [0.291, 3.874, 17.942], [3.846, 6.875, 23.761], [5.699, 7.744, 19.132], [9.1, 1.949, 21.942], [5.809, 9.506, 18.285], [3.866, 8.221, 20.036], [2.097, 7.968, 19.178], [3.848, 3.066, 22.231], [6.518, 3.077, 15.732], [7.482, 7.864, 20.048], [1.789, 4.29, 19.324], [2.098, 5.726, 23.335], [5.598, 4.481, 21.748], [3.848, 1.626, 23.757], [3.85, 9.684, 23.706], [8.155, 6.269, 16.379], [7.347, 1.627, 23.755], [9.096, 9.726, 21.746], [9.823, 5.151, 15.958], [5.454, 3.754, 19.446], [9.099, 4.475, 21.745], [0.348, 1.624, 23.761], [2.852, 7.232, 17.485], [9.954, 2.94, 16.25], [5.488, 3.968, 17.323], [9.098, 5.728, 23.329], [0.206, 8.469, 20.161], [0.349, 8.312, 22.228], [2.101, 4.474, 21.75], [3.519, 4.373, 13.469], [1.364, 6.077, 16.033], [8.312, 2.808, 17.549], [8.373, 7.398, 14.838], [4.799, 4.636, 11.603], [6.386, 6.955, 12.245], [3.296, 1.151, 17.606], [2.754, 4.601, 17.61], [0.267, 1.308, 16.946], [9.167, 10.011, 14.894], [3.523, 5.78, 15.164], [6.762, 4.991, 12.935], [8.833, 0.08, 18.578], [8.336, 2.685, 14.909], [4.212, 8.541, 13.631], [8.886, 1.132, 13.467], [10.28, 9.725, 16.795], [10.439, 0.24, 19.905]]}, "structure_after_r2SCAN": {"cell_angstrom": [10.5, 10.5, 29.0], "elements": "O O O O Si O O Si O Si O Si O O O O O Si Si O O Si Si Si O Si O O O Si O O O Si Si O O O Si O Si O O Si O Si O O Si O O O O O Si O O O O O O Si O Si Si O O O Si O O Si O O Hf O O O O O Hf O Hf Hf O O O Hf Hf O Hf Hf O O Hf Hf O O O O O O O O O Hf O O Hf Hf O O O O O O O Hf O O O Hf Hf Hf O Hf Hf O O O Hf O O O Hf O O O Hf O Hf O Hf O Sm Sm O O O O Rb O O O O Sm O O Rb Sm Sm Sm", "tags": "111010101100111010101010011111110101000001110000000000011001110011110001112212122212112122222111111122121221212212112121112111222212211221112122111111111111111111", "positions_angstrom": [[2.586, 5.486, 11.463], [7.56, 8.03, 9.804], [10.099, 2.394, 12.066], [5.884, 2.443, 5.511], [0.786, 2.645, 13.221], [0.564, 1.267, 5.426], [7.068, 1.198, 12.124], [8.22, 1.629, 8.311], [9.005, 6.049, 9.217], [3.977, 5.415, 10.496], [4.979, 0.571, 7.276], [3.121, 4.092, 7.694], [5.83, 9.422, 11.441], [0.574, 9.183, 9.986], [1.428, 6.796, 9.552], [8.508, 2.124, 5.271], [8.278, 8.849, 12.167], [9.2, 8.319, 5.888], [1.549, 8.328, 8.991], [8.0, 7.351, 5.282], [5.636, 0.934, 9.824], [5.835, 0.018, 8.529], [7.007, 8.252, 11.364], [1.862, 1.843, 8.788], [3.276, 1.653, 5.642], [4.336, 7.966, 8.978], [8.576, 2.053, 9.834], [3.428, 4.794, 9.117], [10.374, 4.079, 10.052], [1.396, 6.541, 11.154], [8.26, 4.64, 11.459], [10.367, 6.185, 11.572], [7.012, 6.582, 7.559], [9.381, 5.272, 10.565], [3.934, 6.487, 6.18], [3.043, 8.864, 9.31], [9.583, 1.3, 7.508], [5.411, 6.386, 5.486], [4.66, 1.943, 6.46], [0.157, 7.94, 5.239], [6.974, 6.236, 5.958], [10.586, 9.689, 12.674], [3.066, 1.838, 9.879], [9.986, 2.571, 10.43], [1.915, 0.639, 7.696], [9.534, 1.0, 5.904], [1.792, 3.168, 7.826], [2.84, 7.321, 5.321], [8.152, 7.243, 8.519], [7.395, 0.229, 8.123], [2.162, 9.77, 5.435], [4.149, 7.168, 7.622], [7.429, 4.682, 5.639], [3.195, 5.057, 6.406], [1.643, 8.293, 5.818], [4.458, 1.172, 12.06], [4.538, 6.893, 10.161], [9.048, 9.944, 5.637], [7.467, 2.858, 7.553], [1.733, 7.871, 11.98], [2.18, 2.267, 12.388], [5.832, 0.563, 11.399], [4.41, 3.12, 7.55], [1.981, 0.748, 6.051], [3.011, 1.253, 11.393], [0.603, 1.629, 9.768], [5.533, 8.975, 8.701], [2.367, 10.323, 11.531], [7.337, 3.072, 5.945], [9.196, 7.953, 7.491], [1.437, 8.235, 7.415], [1.126, 9.327, 11.543], [4.927, 5.334, 18.803], [0.172, 2.594, 19.778], [1.92, 0.172, 22.986], [0.168, 6.571, 23.41], [1.435, 9.33, 18.039], [1.924, 9.419, 21.402], [6.683, 4.704, 15.404], [5.421, 9.426, 21.398], [8.919, 0.174, 22.984], [5.421, 6.9, 21.599], [8.933, 3.463, 18.968], [5.42, 0.176, 22.982], [7.216, 3.012, 19.812], [0.348, 1.66, 14.397], [5.42, 1.65, 21.592], [9.474, 7.945, 13.647], [7.172, 8.013, 21.882], [7.171, 4.131, 23.355], [5.42, 5.426, 22.987], [0.172, 2.759, 21.884], [3.672, 4.13, 23.358], [9.1, 7.452, 17.25], [6.717, 0.1, 17.837], [4.524, 5.236, 16.713], [6.225, 0.659, 16.004], [8.411, 5.255, 18.378], [0.887, 5.838, 18.998], [5.575, 1.316, 18.758], [0.171, 4.129, 23.355], [8.921, 6.894, 21.589], [5.345, 3.052, 14.011], [7.174, 6.573, 23.409], [1.208, 4.066, 13.838], [7.171, 2.763, 21.881], [1.921, 6.892, 21.596], [0.38, 7.522, 14.982], [3.669, 8.011, 21.886], [9.062, 6.994, 19.155], [7.171, 9.381, 23.357], [0.169, 9.378, 23.352], [6.066, 6.653, 16.939], [1.921, 1.642, 21.594], [3.416, 2.922, 19.7], [0.225, 3.657, 17.6], [3.668, 6.572, 23.414], [5.478, 7.352, 18.828], [8.922, 1.645, 21.594], [5.522, 9.08, 17.855], [3.727, 7.862, 19.755], [2.017, 7.592, 18.838], [3.67, 2.762, 21.884], [6.465, 2.608, 15.554], [7.256, 7.622, 19.706], [1.701, 3.984, 19.021], [1.92, 5.422, 22.987], [5.42, 4.178, 21.4], [3.67, 1.322, 23.41], [3.672, 9.38, 23.359], [8.071, 5.895, 16.178], [7.17, 1.323, 23.407], [8.918, 9.422, 21.399], [9.564, 4.701, 15.677], [5.308, 3.288, 19.161], [8.922, 4.172, 21.398], [0.17, 1.32, 23.413], [2.963, 6.858, 17.258], [9.838, 2.556, 16.108], [5.241, 3.344, 17.097], [8.92, 5.425, 22.981], [0.076, 8.153, 19.776], [0.172, 8.008, 21.881], [1.923, 4.171, 21.402], [3.541, 4.037, 13.284], [1.297, 5.552, 15.897], [8.19, 2.52, 17.354], [8.081, 6.693, 14.307], [4.896, 4.587, 11.507], [6.434, 6.972, 12.115], [3.267, 0.847, 17.286], [2.718, 4.249, 17.324], [0.079, 0.988, 17.107], [8.83, 9.427, 14.746], [3.543, 5.454, 14.938], [6.806, 5.01, 12.996], [8.649, -0.46, 18.297], [8.286, 2.274, 14.73], [5.434, 8.602, 14.843], [8.799, 0.618, 13.234], [10.197, 9.329, 16.499], [10.458, 0.065, 19.433]]}, "notes_on_the_results": {"known_limit": "Where our DFT code holds a lanthanide's 4f shell in the core, it uses pslibrary's PAW files with an added f projector. That projector was set by agreement with VASP, so a repeat in VASP isn't wholly independent. "}, "run_times": ["melt and quench of 2 cells with the learned potential PET-MAD, 64 runs (162 atoms): 2,104 to 6,999 s each on 4 vCPUs (AMD EPYC, Intel Xeon).", "r²SCAN relaxation in our DFT code, 127 runs (162 atoms): 196 to 1,359 s each on 16 vCPUs (AMD EPYC, Intel Xeon).", "HSE06 single point in our DFT code, 4 runs (162 atoms): 490 to 1,117 s each on 16 vCPUs (AMD EPYC, Intel Xeon)."]}